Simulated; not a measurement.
{"formula": "Ca2GaSbSe5", "space_group": "Cmc2_1", "property": "electric field gradients and quadrupole couplings", "method": {"name": "r²SCAN+rVV10", "program": "dft", "known_error": "In our tests on 74 crystals, 83 quadrupole couplings of various elements lay typically 10% from the measured ones, and within 25% four times in five, though small ones can be far off."}, "notes": ["The gradients are for atoms at rest. Vzz is the tensor's principal value of largest size. A coupling is the size of eQVzz/h, for the isotope's tabulated quadrupole moment Q (Stone, IAEA, INDC(NDS)-0833, 2021). A site's number counts its element's sites in the structure's order.", "Spin–orbit coupling is left out, which can move the gradients at and beside Sb. In our tests it moved some heavy elements' by next to nothing, and Bi's in Bi₂Se₃ by over half.", "The remaining notes are on the crystal's structure and ground state.", "Without spin–orbit coupling, a narrow gap in r²SCAN+rVV10 of a compound of Sb, Te, Hg or Tl can be too wide as well as too narrow."], "caution": "Some of these results are doubtful; see the notes after them.", "structure": {"cell": {"a": 3.979, "b": 17.992, "c": 12.521}, "sites": [["Ca", "4a", 0, 0.1117, 0], ["Ca", "4a", 0, 0.124, 0.3552], ["Ga", "4a", 0, 0.4458, 0.2534], ["Sb", "4a", 0, 0.2074, 0.6519], ["Se", "4a", 0, 0.0332, 0.6443], ["Se", "4a", 0, 0.2839, 0.9967], ["Se", "4a", 0, 0.3193, 0.3225], ["Se", "4a", 0, 0.3543, 0.6759], ["Se", "4a", 0, 0.4915, 0.9184]], "relaxed_in": "r²SCAN+rVV10", "starting_structure": "a calculated one from the Alexandria database"}, "values": {"sites": {"Ca1": {"Vzz_1e21_V_per_m2": -0.73, "asymmetry": 0.31, "isotope": "43Ca", "quadrupole_coupling_size_MHz": 0.718, "highest_NQR_line_MHz": 0.152}, "Ca2": {"Vzz_1e21_V_per_m2": 1.54, "asymmetry": 0.91, "isotope": "43Ca", "quadrupole_coupling_size_MHz": 1.52, "highest_NQR_line_MHz": 0.296}, "Ga": {"Vzz_1e21_V_per_m2": -3.18, "asymmetry": 0.46, "isotope": "69Ga", "quadrupole_coupling_size_MHz": 13.2, "highest_NQR_line_MHz": 6.8}, "Sb": {"Vzz_1e21_V_per_m2": -7.36, "asymmetry": 0.27, "Vzz_axis": "along b (towards a neighbouring Se)", "isotope": "121Sb", "quadrupole_coupling_size_MHz": 96.6, "highest_NQR_line_MHz": 28.6}, "Se1": {"Vzz_1e21_V_per_m2": 18.7, "asymmetry": 0.78}, "Se2": {"Vzz_1e21_V_per_m2": -20.3, "asymmetry": 0.07}, "Se3": {"Vzz_1e21_V_per_m2": 9.18, "asymmetry": 0.77}, "Se4": {"Vzz_1e21_V_per_m2": 22.0, "asymmetry": 0.3}, "Se5": {"Vzz_1e21_V_per_m2": 18.2, "asymmetry": 0.21}}}, "ground_state": {"method": "r²SCAN+rVV10", "program": "dft", "energy_above_hull_meV_per_atom": 43, "magnetic_order": "none"}, "notes_on_the_results": {"notes": ["By Löwdin's projections, Sb's p orbital along the axis of Vzz holds 0.82 electrons, and the two across it 0.79 each on average. These counts move charge from anions to cations, so they compare only between sites with like neighbours, and to about 0.03 electron. In our tests an imbalance of under 0.2 electron followed the gradient poorly.", "Where the asymmetry is near 1, Vzz's sign and axis say little."]}, "run_times": {"this_property": ["r²SCAN+rVV10 single point with electric field gradients (18 atoms, 120 k-points): 24 s on 16 vCPUs (AMD EPYC).", "r²SCAN+rVV10 single point (18 atoms, 120 k-points): 38 s on 16 vCPUs (AMD EPYC).", "Together these used 17 vCPU-minutes."]}}